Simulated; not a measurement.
{"formula": "Tl2SeO4", "space_group": "Pnma", "property": "the elastic constants, and the bulk, shear and Young's moduli", "method": {"name": "small strains, starting from the crystal as relaxed in r²SCAN+D4", "program": "our DFT code", "run_in": "r²SCAN+D4", "as_run": ["Our DFT code strained the relaxed crystal, in r²SCAN+D4."], "in_general": "The cell is strained slightly along each independent direction, its atoms are relaxed, and the elastic constants are read from the stresses, in the ground state's own method and magnetic order. The moduli are Hill's means for a dense polycrystal at 0 K. They say how a perfect crystal gives at first, and nothing of when it yields or breaks. Our DFT code, VASP or ABINIT gives the forces and stresses, and our own scripts fit the constants to them. Outside our DFT code they also relax the atoms, and they correct VASP's stress for its cutoff."}, "notes": ["Our DFT code strained the relaxed crystal, in r²SCAN+D4."], "caution": "Some of these results are doubtful; see the notes after them.", "structure": {"cell": {"a": 7.917, "b": 5.959, "c": 10.936}, "sites": [["Tl", "4c", 0.0077, 0.25, 0.2123], ["Tl", "4c", 0.3312, 0.25, 0.919], ["Se", "4c", 0.286, 0.25, 0.5748], ["O", "4c", 0.2191, 0.25, 0.4311], ["O", "4c", 0.4936, 0.25, 0.5814], ["O", "8d", 0.2101, 0.0221, 0.6412]], "relaxed_in": "r²SCAN+D4", "starting_structure": "a measured one from the Crystallography Open Database"}, "values": {"bulk_modulus_in_GPa": null, "shear_modulus_in_GPa": null, "Young's_modulus_in_GPa": null}, "notes_on_the_results": {"notes": ["Stiffness: no reliable result. By the program dftd4, D4's coefficients change steeply with the strain, as they do at a step in that term, so the stresses give no reliable elastic constants.", "A linear fit to the stresses all the same gives, in GPa, C₁₁ = 68.6, C₁₂ = 45.1, C₁₃ = 34.8, C₂₂ = 69.9, C₂₃ = 46.8, C₃₃ = 52.9, C₄₄ = 7.3, C₅₅ = 13.4, C₆₆ = 12.3 (atoms relaxed under strains of about 1%, x along a and y in the plane of a and b). Hill's mean of those gives a bulk modulus of 48.0 GPa and a shear modulus of 10.4 GPa. These numbers may be far off, and don't count as results."]}, "run_times": {"this_calculation": ["Our DFT code, r²SCAN+D4 relaxation in a fixed cell for the elastic constants, 7 runs (28 atoms, 36 k-points): from 11 s (1 step) to 65 s (6 steps) on 16 vCPUs, summing to 3.4 min.", "dftd4, D4 dispersion coefficients under strain (28 atoms): 1 s on 4 vCPUs (AMD EPYC).", "Together these used 54 vCPU-minutes."]}}